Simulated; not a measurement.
{"formula": "CaAu3Sn", "space_group": "P4/nmm", "property": "electric field gradients and quadrupole couplings", "method": {"name": "r²SCAN", "program": "dft", "known_error": "These runs use's own PAW data, which differ from the ground state's."}, "notes": ["The gradients are for atoms at rest. Vzz is the tensor's principal value of largest size. A coupling is the size of eQVzz/h, for the isotope's tabulated quadrupole moment Q (Stone, IAEA, INDC(NDS)-0833, 2021). A site's number counts its element's sites in the structure's order.", "Spin–orbit coupling is left out, which can move the gradients at and beside Au and Sn. In our tests it moved some heavy elements' by next to nothing, and Bi's in Bi₂Se₃ by over half."], "caution": "Some of these results are doubtful; see the notes after them.", "structure": {"origin_choice": 2, "cell": {"a": 6.13, "c": 6.071}, "sites": [["Ca", "2a", 0.75, 0.25, 0], ["Au", "2c", 0.25, 0.25, 0.1973], ["Au", "4e", 0, 0, 0.5], ["Sn", "2c", 0.25, 0.25, 0.7673]], "relaxed_in": "r²SCAN", "starting_structure": "a guess, made by putting other elements into a structure that a learned potential had relaxed, and scaling its cell"}, "values": {"sites": {"Ca": {"Vzz_1e21_V_per_m2": 1.0, "asymmetry": 0.0, "isotope": "43Ca", "quadrupole_coupling_size_MHz": 0.99, "highest_NQR_line_MHz": 0.212}, "Au1": {"Vzz_1e21_V_per_m2": -16.1, "asymmetry": 0.0, "Vzz_axis": "along c (towards a neighbouring Sn)", "isotope": "197Au", "quadrupole_coupling_size_MHz": 213, "highest_NQR_line_MHz": 106}, "Au2": {"Vzz_1e21_V_per_m2": -12.4, "asymmetry": 0.94, "Vzz_axis": "towards a neighbouring Sn", "isotope": "197Au", "quadrupole_coupling_size_MHz": 164, "highest_NQR_line_MHz": 93.4}, "Sn": {"Vzz_1e21_V_per_m2": 2.29, "asymmetry": 0.0}}}, "ground_state": {"method": "r²SCAN", "program": "dft", "energy_above_hull_meV_per_atom": 80, "magnetic_order": "none"}, "notes_on_the_results": {"notes": ["By Löwdin's projections in the DFT code, Au1's d orbitals hold 9.72 electrons, and dxy + dx²−y² − (dxz + dyz)/2 − dz² is +0.06, with z along the axis of Vzz; Au2's d orbitals hold 9.73 electrons, and dxy + dx²−y² − (dxz + dyz)/2 − dz² is +0.09, with z along the axis of Vzz. These counts move charge from anions to cations, so they compare only between sites with like neighbours, and to about 0.03 electron. A positive imbalance makes Vzz more positive, but uneven p orbitals, which aren't counted, often outweigh it.", "The gradient at Au1 and Au2 is less sure than the known error says. Those of linear gold(I) were 11 to 38% too small, and those of square-planar gold(III) up to 1.9 mm/s off, most of all where the measured one is near zero.", "At Ca and Sn, a coarser mesh of k-points may change the gradient by up to a quarter, or by 0.04 × 10²¹ V/m² where it is small.", "Where the asymmetry is near 1, Vzz's sign and axis say little.", "The remaining notes are on the crystal's structure and ground state.", "Another structure of this formula, one from Alexandria in space group P2_1/c, lies 24 meV per atom below the crystal."]}, "run_times": {"this_property": ["r²SCAN single point with electric field gradients (10 atoms, 1,764 k-points): 3.6 min on 4 vCPUs (Intel Xeon).", "r²SCAN single point with electric field gradients on a coarser k-mesh as a check (10 atoms, 864 k-points): 82 s on 4 vCPUs (Intel Xeon).", "r²SCAN single point (10 atoms, 392 k-points): 35 s on 4 vCPUs (Intel Xeon).", "Together these used 22 vCPU-minutes."]}}